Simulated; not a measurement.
{"series": "Capture at the (-1/-2) level of Al_Hf in Hf₀.₅Zr₀.₅O₂ in hafnia's polar orthorhombic form, with Hf and Zr in alternate (001) planes, alone and with a neighbouring defect", "what_changes": "the neighbour", "about": "These values are gathered from the members' own records, and the series may have further members that aren't given here. A pair of members is compared in the methods that have both. The methods disagree on it if two put it in opposite orders, each by more than any stated margin, and it's otherwise too close to tell if one is within that margin. Signs are counted likewise. A percentage is null where the mean size is within the margin. Agreement between methods doesn't show that they're right.", "quantities": [{"quantity": "the level above the valence band, in eV", "methods_and_checks": ["DFT, in supercells of 120 to 224 sites, with the screened hybrid HSE06, r²SCAN with 1/ε∞ of exact exchange (DD-r²SCAN), the middle-range hybrid HISS and plain r²SCAN. Each has its own band edges and its own curves, along the line between the two charges' minima. A small v is a vacancy. HSE06's levels passed their lab check, missing 55 measured ones, mostly in Si, Ge and GaN, by 0.13 eV on average (10% of the gap), while HISS's and r²SCAN's failed it. HSE06's differences within a host missed by 0.14 eV, nearly their own mean size, its only three in oxides were about 0.4 eV too shallow, and no gate oxide or silicon nitride was checked."], "members": [{"member": "Al_Hf–F_O", "note": "It lies on site 2 of O's 4 kinds (2 Hf and 1 Zr at a mean 2.11 Å in the crystal). Its own record has further notes. It's outside the gap in r²SCAN.", "HSE06": 5.44, "DD-r²SCAN": 5.93, "HISS": 6.29, "r²SCAN": 4.63}, {"member": "Al_Hf–Mg_Hf", "note": "-2 is never the stable charge. Its own record has further notes.", "HSE06": 2.06, "DD-r²SCAN": 2.2, "HISS": 2.61, "r²SCAN": 1.03}, {"member": "Al_Hf–Al_Zr", "note": "-1 is never the stable charge.", "HSE06": 1.11, "DD-r²SCAN": 1.54, "HISS": 1.68, "r²SCAN": 0.44}, {"member": "Al_Hf–Si_Hf", "note": "-2 is never the stable charge. Its own record has further notes. It's outside the gap in r²SCAN.", "HSE06": 5.45, "DD-r²SCAN": 5.79, "HISS": 6.03, "r²SCAN": 4.61}, {"member": "Al_Hf–Sc_Hf", "note": "-1 is never the stable charge. Its own record has further notes.", "HSE06": 1.34, "HISS": 1.91, "r²SCAN": 0.66}, {"member": "Al_Hf–Ti_Hf", "note": "Its own record has further notes.", "HSE06": 3.9, "DD-r²SCAN": 4.19, "HISS": 4.11, "r²SCAN": 3.47}, {"member": "Al_Hf–Sr_Hf", "note": "-2 is never the stable charge. Its own record has further notes.", "HSE06": 2.2, "DD-r²SCAN": 2.39, "HISS": 2.84}, {"member": "Al_Hf–Y_Hf", "note": "-1 is never the stable charge.", "HSE06": 1.31, "DD-r²SCAN": 1.73, "r²SCAN": 0.65}, {"member": "Al_Hf–Y_Zr", "note": "-1 is never the stable charge.", "HSE06": 1.26, "DD-r²SCAN": 1.69, "r²SCAN": 0.58}, {"member": "Al_Hf–La_Hf", "note": "-1 is never the stable charge. Its own record has further notes.", "HSE06": 1.28, "DD-r²SCAN": 1.64, "HISS": 1.73, "r²SCAN": 0.63}, {"member": "Al_Hf–La_Zr", "note": "-1 is never the stable charge. Its own record has further notes.", "HSE06": 1.33, "DD-r²SCAN": 1.71, "HISS": 1.78, "r²SCAN": 0.71}]}, {"quantity": "the mean of the two charges' relaxation energies, in eV", "methods_and_checks": ["DFT, in supercells of 120 to 224 sites, with the screened hybrid HSE06, r²SCAN with 1/ε∞ of exact exchange (DD-r²SCAN), the middle-range hybrid HISS and plain r²SCAN. Each has its own band edges and its own curves, along the line between the two charges' minima. A small v is a vacancy. These missed their lab check: 20 in HSE06, mostly in GaN, were too large by 0.17 eV on average (53% of their mean), as an offset and not a factor, though changes within a host were good to 28%."], "members": [{"member": "Al_Hf–F_O", "note": "It lies on site 2 of O's 4 kinds (2 Hf and 1 Zr at a mean 2.11 Å in the crystal). Its own record has further notes. r²SCAN's rests on an extended curve.", "DD-r²SCAN": 1.03, "HISS": 1.18, "r²SCAN": 0.71}, {"member": "Al_Hf–Mg_Hf", "note": "-2 is never the stable charge. Its own record has further notes. HSE06's, DD-r²SCAN's, HISS's and r²SCAN's rest on an extended curve.", "HSE06": 3.47, "DD-r²SCAN": 3.6, "HISS": 4.15, "r²SCAN": 2.78}, {"member": "Al_Hf–Al_Zr", "note": "-1 is never the stable charge. HSE06's, DD-r²SCAN's and r²SCAN's rest on an extended curve.", "HSE06": 1.42, "DD-r²SCAN": 1.52, "HISS": 1.64, "r²SCAN": 1.15}, {"member": "Al_Hf–Si_Hf", "note": "-2 is never the stable charge. Its own record has further notes. HSE06's, DD-r²SCAN's, HISS's and r²SCAN's rest on an extended curve.", "HSE06": 0.9, "HISS": 1.04}, {"member": "Al_Hf–Sc_Hf", "note": "-1 is never the stable charge. Its own record has further notes. r²SCAN's rests on an extended curve.", "HSE06": 1.47, "DD-r²SCAN": 1.52, "HISS": 1.66, "r²SCAN": 1.25}, {"member": "Al_Hf–Ti_Hf", "note": "Its own record has further notes.", "HSE06": 1.17, "DD-r²SCAN": 1.21, "HISS": 1.3, "r²SCAN": 0.98}, {"member": "Al_Hf–Sr_Hf", "note": "-2 is never the stable charge. Its own record has further notes. HSE06's, DD-r²SCAN's, HISS's and r²SCAN's rest on an extended curve. In r²SCAN the relaxation energy of Al_Hf–Sr_Hf(-1) is from a calculated point that the curves leave out, where the carrier has partly spread.", "HSE06": 3.36, "DD-r²SCAN": 3.42, "HISS": 3.89}, {"member": "Al_Hf–Y_Hf", "note": "-1 is never the stable charge. r²SCAN's rests on an extended curve.", "HSE06": 1.42, "DD-r²SCAN": 1.47, "HISS": 1.59}, {"member": "Al_Hf–Y_Zr", "note": "-1 is never the stable charge. HSE06's and r²SCAN's rest on an extended curve.", "HSE06": 1.39, "DD-r²SCAN": 1.46, "r²SCAN": 1.14}, {"member": "Al_Hf–La_Hf", "note": "-1 is never the stable charge. Its own record has further notes. r²SCAN's rests on an extended curve.", "HSE06": 1.44, "DD-r²SCAN": 1.5, "HISS": 1.66}, {"member": "Al_Hf–La_Zr", "note": "-1 is never the stable charge. Its own record has further notes. HSE06's, DD-r²SCAN's, HISS's and r²SCAN's rest on an extended curve.", "HSE06": 1.45, "DD-r²SCAN": 1.52, "HISS": 1.68}]}, {"quantity": "the classical barrier to capturing an electron, in eV, where the level is in the gap and the curves give one under 2.5", "methods_and_checks": ["DFT, in supercells of 120 to 224 sites, with the screened hybrid HSE06, r²SCAN with 1/ε∞ of exact exchange (DD-r²SCAN), the middle-range hybrid HISS and plain r²SCAN. Each has its own band edges and its own curves, along the line between the two charges' minima. A small v is a vacancy. These missed their lab check: half of 16 in HSE06 were 0.12 to 2.3 eV where the measured activation energy is under 0.09, so a high one doesn't show that the real capture is slow."], "members": [{"member": "Al_Hf–F_O", "note": "It lies on site 2 of O's 4 kinds (2 Hf and 1 Zr at a mean 2.11 Å in the crystal). Its own record has further notes."}, {"member": "Al_Hf–Mg_Hf", "note": "-2 is never the stable charge. Its own record has further notes. HSE06's, DD-r²SCAN's, HISS's and r²SCAN's rest on an extended curve.", "HSE06": 0.03, "DD-r²SCAN": 0.0, "HISS": 0.05, "r²SCAN": 0.01}, {"member": "Al_Hf–Al_Zr", "note": "-1 is never the stable charge."}, {"member": "Al_Hf–Si_Hf", "note": "-2 is never the stable charge. Its own record has further notes. HSE06's and DD-r²SCAN's rest on an extended curve.", "DD-r²SCAN": 0.04, "HISS": 0.08}, {"member": "Al_Hf–Sc_Hf", "note": "-1 is never the stable charge. Its own record has further notes."}, {"member": "Al_Hf–Ti_Hf", "note": "Its own record has further notes. HSE06's, DD-r²SCAN's, HISS's and r²SCAN's rest on an extended curve.", "HSE06": 0.06, "r²SCAN": 0.0}, {"member": "Al_Hf–Sr_Hf", "note": "-2 is never the stable charge. Its own record has further notes. HSE06's, DD-r²SCAN's, HISS's and r²SCAN's rest on an extended curve.", "HSE06": 0.03, "DD-r²SCAN": 0.0, "HISS": 0.05, "r²SCAN": 0.01}, {"member": "Al_Hf–Y_Hf", "note": "-1 is never the stable charge."}, {"member": "Al_Hf–Y_Zr", "note": "-1 is never the stable charge."}, {"member": "Al_Hf–La_Hf", "note": "-1 is never the stable charge. Its own record has further notes."}, {"member": "Al_Hf–La_Zr", "note": "-1 is never the stable charge. Its own record has further notes."}]}, {"quantity": "the classical barrier to capturing a hole, in eV, where the level is in the gap and the curves give one under 2.5", "methods_and_checks": ["DFT, in supercells of 120 to 224 sites, with the screened hybrid HSE06, r²SCAN with 1/ε∞ of exact exchange (DD-r²SCAN), the middle-range hybrid HISS and plain r²SCAN. Each has its own band edges and its own curves, along the line between the two charges' minima. A small v is a vacancy. These missed their lab check: half of 16 in HSE06 were 0.12 to 2.3 eV where the measured activation energy is under 0.09, so a high one doesn't show that the real capture is slow."], "members": [{"member": "Al_Hf–F_O", "note": "It lies on site 2 of O's 4 kinds (2 Hf and 1 Zr at a mean 2.11 Å in the crystal). Its own record has further notes. HSE06's is over 2.5."}, {"member": "Al_Hf–Mg_Hf", "note": "-2 is never the stable charge. Its own record has further notes."}, {"member": "Al_Hf–Al_Zr", "note": "-1 is never the stable charge. HSE06's, DD-r²SCAN's, HISS's and r²SCAN's rest on an extended curve.", "HSE06": 0.01, "DD-r²SCAN": 0.0, "HISS": 0.0, "r²SCAN": 0.08}, {"member": "Al_Hf–Si_Hf", "note": "-2 is never the stable charge. Its own record has further notes. HSE06's is over 2.5."}, {"member": "Al_Hf–Sc_Hf", "note": "-1 is never the stable charge. Its own record has further notes. DD-r²SCAN's, HISS's and r²SCAN's rest on an extended curve.", "HSE06": 0.0, "DD-r²SCAN": 0.03, "HISS": 0.02, "r²SCAN": 0.05}, {"member": "Al_Hf–Ti_Hf", "note": "Its own record has further notes."}, {"member": "Al_Hf–Sr_Hf", "note": "-2 is never the stable charge. Its own record has further notes.", "HSE06": 0.06, "DD-r²SCAN": 0.02, "HISS": 0.03}, {"member": "Al_Hf–Y_Hf", "note": "-1 is never the stable charge. DD-r²SCAN's, HISS's and r²SCAN's rest on an extended curve.", "HSE06": 0.0, "DD-r²SCAN": 0.04, "HISS": 0.02, "r²SCAN": 0.05}, {"member": "Al_Hf–Y_Zr", "note": "-1 is never the stable charge. HSE06's, DD-r²SCAN's and r²SCAN's rest on an extended curve.", "HSE06": 0.0, "DD-r²SCAN": 0.03, "r²SCAN": 0.05}, {"member": "Al_Hf–La_Hf", "note": "-1 is never the stable charge. Its own record has further notes. HSE06's, DD-r²SCAN's, HISS's and r²SCAN's rest on an extended curve.", "HSE06": 0.0, "DD-r²SCAN": 0.05, "HISS": 0.02, "r²SCAN": 0.02}, {"member": "Al_Hf–La_Zr", "note": "-1 is never the stable charge. Its own record has further notes. HSE06's, DD-r²SCAN's, HISS's and r²SCAN's rest on an extended curve.", "HSE06": 0.0, "DD-r²SCAN": 0.03, "HISS": 0.02, "r²SCAN": 0.02}]}]}